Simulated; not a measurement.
{"title": "GeH₃SiH₃(g) → GeH₂SiH₃* + H*, at the two atoms of one dimer (bare Si and bare Si) on otherwise Cl-covered Si(001)-2×1", "sort": "dissociative adsorption", "process": "epitaxy on Si from the vapour, or its doping, pretreatment or contamination", "equation": "GeH₃SiH₃(g) → GeH₂SiH₃* + H*", "surface": "Cl-covered Si(001)-2×1: rows of dimers, eight to a cell. Each dangling bond bears Cl, except at the reacting site. The site is the two atoms of one dimer (Si and Si), which are bare. What it costs to uncover a site isn't counted. In the equation, * marks a group on the surface.", "molecules": ["germylsilane"], "series": [{"series": "dissociative adsorption, as the reaction changes (crystal: Si; face: (001)-2×1; cover of the other sites: Cl; at the two atoms of one dimer (bare Si and bare Si))", "what_changes": "the reaction", "here": "GeH₃SiH₃(g) → GeH₂SiH₃* + H*"}, {"series": "dissociative adsorption, as the cover of the other sites changes (reaction: GeH₃SiH₃(g) → GeH₂SiH₃* + H*; crystal: Si; face: (001)-2×1; at the two atoms of one dimer (bare Si and bare Si))", "what_changes": "the cover of the other sites", "here": "Cl"}], "method": {"slab": "The slab has 7 atomic layers, and was built at the bulk's r²SCAN+rVV10 lattice constants. Its lowest two layers are held, as is the underside's ending of H. The top's reconstruction and cover were chosen, and weren't tested against others. For this record DFT relaxed all but the 64 held atoms of the slab's 158 (Si₁₁₂H₃₂Cl₁₄), in a periodic cell of 15.37 by 15.37 Å at 90° (2.36 nm²) that is 27.5 Å high. Any DFT that went into making the slab beforehand, as for its lattice constants, was done in our DFT code, another plane-wave PAW code.", "dft": "Plane-wave PAW DFT in VASP 6.6.1, with a cutoff of 500 eV, the single k-point (0.25, 0.25), Gaussian smearing of 0.02 eV and a dipole correction. Each gas is one molecule in a box, at the same cutoff. The PAW datasets are VASP's Cl_h, Ge_d, H_GW and Si, whose projectors are applied in real space on slabs. Structures were converged on r²SCAN+rVV10's own forces, to 0.03 eV/Å unless a doubt says otherwise, by our optimiser, in which a learned potential only chooses the next point. Each energy is then a single point from a fresh start, with its total moment held at a whole number. Where a closed shell on a slab had orbitals that polarise easily, or a narrow gap, a start with opposed moments was tried too, and a triplet if that won, if the gap was narrow or, in r²SCAN+rVV10, if one atom had filled and empty levels close together. A molecule with a small gap was tried at other total moments. Other methods began from r²SCAN+rVV10's moments, and on a slab kept an open shell's total. The lowest state is given, and that search can miss a lower one. The values in HSE06-D3(BJ), rev-vdW-DF2 and RPBE are such single points on r²SCAN+rVV10's structures, and not those methods' own minima or saddles. RPBE has no dispersion term, so can put a state that dispersion binds, as it does a large adsorbed molecule, far too high. Short launches in RPBE start each run, seed its spins, and print the charges of r²SCAN+rVV10's orbitals, which they then hold still. Their energies and forces, of which VASP can warn, aren't used.", "search": "Paths were searched with the potential PET-MAD (PET-MAD-S 1.6, learned from r²SCAN without spin), with D3(BJ) added. From 2 choices of reacting atoms it relaxed 112 poses with the bonds half made, tried to climb from 16 of them to saddles, and drove the bonds from 10 other starts, and found 9 paths, repeats included. 5 of the lowest paths were then tried in DFT. The record gives one that runs downhill from the gas if there is one, and otherwise the lowest, preferring those without side reactions. Each saddle has a negative curvature in DFT, and was followed down on both sides. A lower path, or another reaction altogether, may exist. Any barrier between the gas and the path's start wasn't searched for in DFT.", "clusters": "A value “on a cluster” is the slab's in HSE06-D3(BJ), plus the named method's less HSE06-D3(BJ)'s on H18GeSi10, which is cut from each structure around the reacting atoms, with H on its 12 cut bonds. A gas is its own cluster. Those runs are PySCF's, all-electron and scalar-relativistic (X2C), with density fitting and no counterpoise correction. The functionals are in x2c-TZVPPall with added diffuse functions, and the VV10 and rVV10 terms are evaluated on densities that were converged without them. Whatever the cluster leaves out, such as most of a molecule's binding by dispersion, stays the hybrid's. As a test of the cut, the change from r²SCAN+rVV10 to HSE06-D3(BJ) in the barrier differs by 0.02 eV between cluster and slab, or 5% of that value. In six other cases, ωB97M-V's values on a cluster lay a mean 0.07 eV (6%) from its values on the whole slab in our DFT code, mostly binding more, and 0.19 eV (25%) for one adsorption.", "zero_point_terms": "They are harmonic, from the vibrations of 14 atoms at and around the reacting bonds, with all the others held. Each is for r²SCAN+rVV10's own states, and needn't suit a method whose value is between others. DFT's are from central differences of 0.03 Å, which soften the turning of an X–H, so that a free H₂'s or HF's reads up to about 200i cm⁻¹. "}, "known_errors": ["This sort of step missed our check against measurements. Against 3 measured activation energies of hydrides' and HCl's sticking on Si(001) and Ge(001), with zero-point terms added and the lowest of our mechanisms for each, r²SCAN+rVV10 was off by 0.33 eV on average (98% of their mean size), and too low in each. On the same structures the error was 0.26 eV (77%) in HSE06-D3(BJ), 0.21 eV (62%) in rev-vdW-DF2, 0.19 eV (57%) in RPBE. An apparent activation energy of sticking is only a rough measure of the saddle's energy from the gas. These checks, and any counts of repeated searches, are from calculations in our DFT code, another code. On our DFT code's structures for 81 cases, VASP's barriers and energies differed from that code's by a mean 0.016 eV in r²SCAN+rVV10 (1.4% of their mean size), by 0.009 eV or less in HSE06-D3(BJ) and RPBE (under 1%), and by 0.031 eV in rev-vdW-DF2 (3%). In the 38 quickest of 64 cases that were repeated whole, r²SCAN+rVV10's values differed by a median 0.013 eV (1%). But three of those searches ended with another path or site, and had values up to fourfold, or 1.5 eV, apart.", "In 94 random steps of this kind, a second search with two to four times the tries found a path more than 0.1 eV lower, or one with no barrier, in 6, where barriers averaged 1.0 eV. Six slower ones hadn't ended, and neither search can find a mechanism that wasn't among its routes.", "In our DFT code, a finer k-mesh moved barriers and reaction energies by under 0.01 eV on average (under 1%), and by 0.17 eV at most.", "Energies are electronic ones, extrapolated to no smearing, with no zero-point, thermal or entropy terms and no spin–orbit coupling. They hold for this slab and coverage, and the slab's size wasn't varied for this case."], "reacting_bonds": {"site_and_mechanism": "GeH₂SiH₃ goes to a surface Si atom and H to the other", "bonds_to_form": ["Ge159–Si12", "H164–Si11"], "bonds_to_break": ["Ge159–H164"]}, "outcome": "One saddle was found on the path.", "values": [{"quantity": "barrier", "definition": "The energy of the saddle less that of the path's start.", "eV": {"r²SCAN+rVV10": 0.33, "HSE06-D3(BJ)": 0.28, "rev-vdW-DF2": 0.33, "RPBE": 0.33, "ωB97M-V on a cluster": 0.37}, "agreement": "The slab's 3 methods with dispersion span 0.05 eV, or 15% of r²SCAN+rVV10's value.", "zero_point_term_to_add_eV": {"r²SCAN+rVV10": 0.0}}, {"quantity": "saddle's energy from the gas", "definition": "The energy of the saddle less that of the reactants apart. It's negative where the saddle lies below the gas's level.", "eV": {"r²SCAN+rVV10": -0.46, "HSE06-D3(BJ)": -0.67, "rev-vdW-DF2": -0.48, "RPBE": 0.25, "ωB97M-V on a cluster": -0.48}, "agreement": "The slab's 3 methods with dispersion agree on the sign, and span 0.21 eV, or 46% of r²SCAN+rVV10's value. RPBE, without dispersion, has the opposite sign to r²SCAN+rVV10.", "zero_point_term_to_add_eV": {"r²SCAN+rVV10": 0.0}}, {"quantity": "reverse barrier", "definition": "The energy of the saddle less that of the path's end.", "eV": {"r²SCAN+rVV10": 2.17, "HSE06-D3(BJ)": 2.06, "rev-vdW-DF2": 1.93, "RPBE": 1.91, "ωB97M-V on a cluster": 2.22}, "agreement": "The slab's 3 methods with dispersion span 0.24 eV, or 11% of r²SCAN+rVV10's value.", "zero_point_term_to_add_eV": {"r²SCAN+rVV10": -0.06}}, {"quantity": "adsorption energy", "definition": "The energy of the path's start less that of the reactants apart. It's negative where the gas binds, before it reacts. Only places near the reacting sites were searched.", "eV": {"r²SCAN+rVV10": -0.79, "HSE06-D3(BJ)": -0.95, "rev-vdW-DF2": -0.81, "RPBE": -0.08, "ωB97M-V on a cluster": -0.85}, "agreement": "The slab's 3 methods with dispersion agree on the sign, and span 0.16 eV, or 20% of r²SCAN+rVV10's value. RPBE, without dispersion, has the same sign as r²SCAN+rVV10.", "zero_point_term_to_add_eV": {"r²SCAN+rVV10": 0.01}}, {"quantity": "reaction energy", "definition": "The energy of the path's end less that of the reactants apart. It's negative where the step releases energy. The product is the minimum in which this path ends, and may not be the lowest.", "eV": {"r²SCAN+rVV10": -2.64, "HSE06-D3(BJ)": -2.73, "rev-vdW-DF2": -2.41, "RPBE": -1.66, "ωB97M-V on a cluster": -2.69}, "agreement": "The slab's 3 methods with dispersion agree on the sign, and span 0.32 eV, or 12% of r²SCAN+rVV10's value. RPBE, without dispersion, has the same sign as r²SCAN+rVV10.", "zero_point_term_to_add_eV": {"r²SCAN+rVV10": 0.06}}, {"quantity": "reaction energy to the lowest product found", "definition": "The same equation's energy, to the lowest product of a separate search over sites and conformers, which a learned potential proposed and DFT relaxed. No path to that product was calculated. This case's series take this value. Its route or site, before it relaxed: GeH₂SiH₃ goes to a surface Si atom and H to the other. In it Si11 is bonded to H164, Si23, Si27 and Si12; Si12 is bonded to Si24, Si28, Ge159 and Si11; Ge159 is bonded to H165, H166, Si160 and Si12; H164 is bonded to Si11.", "eV": {"r²SCAN+rVV10": -2.76, "HSE06-D3(BJ)": -2.89, "rev-vdW-DF2": -2.54, "RPBE": -1.77}, "agreement": "The slab's 3 methods with dispersion agree on the sign, and span 0.35 eV, or 13% of r²SCAN+rVV10's value. RPBE, without dispersion, has the same sign as r²SCAN+rVV10."}], "rate_constants": {"about": "log₁₀ of rates in s⁻¹ over one saddle at one site, by harmonic transition-state theory. Each takes its method's energies, and r²SCAN+rVV10's quantum vibrations of the atoms that the zero-point terms cover, with those under 50 cm⁻¹ raised to that. The spread is that of the methods with dispersion. It isn't the whole error, since tunnelling, other paths, anharmonic motion and the other atoms' entropy are left out. None is given where a barrier is too low for the theory, or from a molecule that the method binds by under 3kT. They haven't been checked against measurements, and aren't rates of growth or etching.", "tables": [{"of": "From the gas over the saddle. It's for a free site and an ideal gas at 1 Torr, and holds while adsorbed molecules mostly desorb again. None is given where they would mostly fill the site.", "rates": [{"celsius": 400, "log10_per_second": {"r²SCAN+rVV10": 4.3, "HSE06-D3(BJ)": null, "rev-vdW-DF2": 4.4, "RPBE": -1.1, "ωB97M-V on a cluster": 4.4}}, {"celsius": 600, "log10_per_second": {"r²SCAN+rVV10": 3.7, "HSE06-D3(BJ)": null, "rev-vdW-DF2": 3.8, "RPBE": -0.4, "ωB97M-V on a cluster": 3.8}}, {"celsius": 800, "log10_per_second": {"r²SCAN+rVV10": 3.3, "HSE06-D3(BJ)": 4.3, "rev-vdW-DF2": 3.4, "RPBE": 0.0, "ωB97M-V on a cluster": 3.4}, "spread_in_decades": 1.0}, {"celsius": 1000, "log10_per_second": {"r²SCAN+rVV10": 3.1, "HSE06-D3(BJ)": 3.9, "rev-vdW-DF2": 3.2, "RPBE": 0.3, "ωB97M-V on a cluster": 3.2}, "spread_in_decades": 0.8}]}, {"of": "From the path's start over the saddle. The molecule can desorb instead, so this doesn't rank gases by how readily they react.", "rates": [{"celsius": 400, "log10_per_second": {"r²SCAN+rVV10": 10.0, "HSE06-D3(BJ)": 10.4, "rev-vdW-DF2": 10.0, "RPBE": null, "ωB97M-V on a cluster": 9.7}, "spread_in_decades": 0.7}, {"celsius": 600, "log10_per_second": {"r²SCAN+rVV10": 10.5, "HSE06-D3(BJ)": 10.8, "rev-vdW-DF2": 10.5, "RPBE": null, "ωB97M-V on a cluster": 10.3}, "spread_in_decades": 0.5}, {"celsius": 800, "log10_per_second": {"r²SCAN+rVV10": 10.9, "HSE06-D3(BJ)": 11.1, "rev-vdW-DF2": 10.9, "RPBE": null, "ωB97M-V on a cluster": 10.7}, "spread_in_decades": 0.4}, {"celsius": 1000, "log10_per_second": {"r²SCAN+rVV10": 11.1, "HSE06-D3(BJ)": 11.3, "rev-vdW-DF2": 11.1, "RPBE": null, "ωB97M-V on a cluster": 11.0}, "spread_in_decades": 0.3}]}, {"of": "Backwards from the path's end over the saddle.", "rates": [{"celsius": 400, "log10_per_second": {"r²SCAN+rVV10": -2.7, "HSE06-D3(BJ)": -1.9, "rev-vdW-DF2": -0.8, "RPBE": -0.7, "ωB97M-V on a cluster": -3.0}, "spread_in_decades": 2.2}, {"celsius": 600, "log10_per_second": {"r²SCAN+rVV10": 1.0, "HSE06-D3(BJ)": 1.6, "rev-vdW-DF2": 2.4, "RPBE": 2.5, "ωB97M-V on a cluster": 0.8}, "spread_in_decades": 1.6}, {"celsius": 800, "log10_per_second": {"r²SCAN+rVV10": 3.3, "HSE06-D3(BJ)": 3.8, "rev-vdW-DF2": 4.5, "RPBE": 4.6, "ωB97M-V on a cluster": 3.1}, "spread_in_decades": 1.4}, {"celsius": 1000, "log10_per_second": {"r²SCAN+rVV10": 4.9, "HSE06-D3(BJ)": 5.3, "rev-vdW-DF2": 5.9, "RPBE": 6.0, "ωB97M-V on a cluster": 4.7}, "spread_in_decades": 1.2}]}]}, "notes": ["HSE06-D3(BJ)'s exact exchange is on VASP's coarser grid (PRECFOCK = Fast). "], "states": {"about": "All of these are r²SCAN+rVV10's, unless a key names another method. An atom's number is its place in the cell, and a bonded neighbour is any atom within about 1.3 times the sum of the covalent radii, which at a saddle can be a mere contact. Energies count from the surface before the step, with any arriving gas far away. An imaginary wavenumber is from DFT's curvature along a direction that the optimiser's model gave, so its size is roughly a lower limit. Stiff vibrations are the harmonic ones above 1300 cm⁻¹, of the atoms around the reacting bonds alone. A slab's gap and edges are those of the whole thin slab at its k-points, surface states and underside included, so they aren't the material's own. Those points omit Γ, so they can overstate even the slab's gap, and serve only to compare states. Where a molecule has no bound empty level, its LUMO is a state of its box. The dipole is the whole cell's, and is positive where its positive end is on top. Bader's charges are left out where their basins were doubtful, and on a slab with covalent bonds between like atoms, where their signs can mislead. Hirshfeld's are on another scale, and are usually several times smaller. ", "in_order": [{"state": "the surface before the step", "is": "a minimum", "bonded_neighbours_Å": {"Si11": "Si12 2.30, Si27 2.38, Si23 2.38", "Si12": "Si11 2.30, Si28 2.33, Si24 2.33"}, "hirshfeld_charges_e": {"Si11": -0.05, "Si12": 0.11}, "gap_eV": {"r²SCAN+rVV10": 1.17, "HSE06-D3(BJ)": 1.56}, "band_edges_from_the_vacuum_eV": {"r²SCAN+rVV10": {"highest_filled": -6.07, "lowest_empty": -4.9}, "HSE06-D3(BJ)": {"highest_filled": -6.32, "lowest_empty": -4.76}}, "dipole_e_Å": -1.1}, {"state": "the arriving gas", "is": "a molecule of GeSiH₆", "lengths_Å": {"Ge159–H164": 1.53}, "stiff_vibrations_per_cm": [2130, 2144, 2145, 2215, 2228, 2229], "bonded_neighbours_Å": {"Ge159": "H165 1.53, H164 1.53, H166 1.53, Si160 2.36", "H164": "Ge159 1.53"}, "hirshfeld_charges_e": {"Ge159": 0.18, "H164": -0.06}, "homo_lumo_gap_eV": {"r²SCAN+rVV10": 7.08, "HSE06-D3(BJ)": 7.29}}, {"state": "the path's start", "is": "a minimum", "energy_eV": -0.79, "lengths_Å": {"Ge159–Si12": 4.27, "H164–Si11": 1.71, "Ge159–H164": 1.64}, "stiff_vibrations_per_cm": [1795, 2157, 2183, 2205, 2251, 2272], "bonded_neighbours_Å": {"Si11": "H164 1.71, Si23 2.35, Si27 2.35, Si12 2.39", "Si12": "Si11 2.39, Si24 2.39, Si28 2.39", "Ge159": "H166 1.52, H165 1.52, H164 1.64, Si160 2.37", "H164": "Ge159 1.64, Si11 1.71"}, "hirshfeld_charges_e": {"Si11": 0.1, "Si12": -0.07, "Ge159": 0.25, "H164": -0.07}, "gap_eV": {"r²SCAN+rVV10": 1.37, "HSE06-D3(BJ)": 1.8}, "dipole_e_Å": -0.55}, {"state": "the saddle", "is": "a saddle", "energy_eV": -0.46, "lengths_Å": {"Ge159–Si12": 3.33, "H164–Si11": 1.58, "Ge159–H164": 1.85}, "angles_deg": {"H164–Ge159–Si12": 68, "Ge159–H164–Si11": 127}, "stiff_vibrations_per_cm": [1753, 2118, 2145, 2161, 2264, 2294], "bonded_neighbours_Å": {"Si11": "H164 1.58, Si27 2.36, Si23 2.36, Si12 2.39", "Si12": "Si24 2.38, Si28 2.38, Si11 2.39", "Ge159": "H165 1.53, H166 1.53, H164 1.85, Si160 2.37", "H164": "Si11 1.58, Ge159 1.85"}, "hirshfeld_charges_e": {"Si11": 0.07, "Si12": -0.07, "Ge159": 0.28, "H164": -0.06}, "gap_eV": {"r²SCAN+rVV10": 1.3, "HSE06-D3(BJ)": 1.72}, "dipole_e_Å": -0.59}, {"state": "the path's end", "is": "a minimum", "energy_eV": -2.64, "lengths_Å": {"Ge159–Si12": 2.4, "H164–Si11": 1.49, "Ge159–H164": 3.24}, "stiff_vibrations_per_cm": [2083, 2097, 2182, 2209, 2234, 2248], "bonded_neighbours_Å": {"Si11": "H164 1.49, Si27 2.34, Si23 2.34, Si12 2.41", "Si12": "Si24 2.37, Si28 2.37, Si11 2.41, Ge159 2.40", "Ge159": "H165 1.54, H166 1.54, Si160 2.37, Si12 2.40", "H164": "Si11 1.49"}, "hirshfeld_charges_e": {"Si11": 0.07, "Si12": 0.02, "Ge159": 0.1, "H164": -0.06}, "gap_eV": {"r²SCAN+rVV10": 1.85, "HSE06-D3(BJ)": 2.29}, "dipole_e_Å": -0.93}]}, "structures": {"about": "Positions in Å of the reacting groups and the atoms that hold them, with the vacuum along +z. The slab is periodic in its plane, so two bonded atoms may be printed a cell apart. The minima and saddles are r²SCAN+rVV10's.", "the path's start": "Si11 8.66 7.69 14.77; Si12 10.99 7.69 15.30; Si23 7.80 5.75 13.75; Si24 11.41 5.87 13.81; Si27 7.80 9.62 13.75; Si28 11.41 9.51 13.81; Ge159 7.58 7.68 17.86; Si160 9.71 7.67 18.89; H161 10.43 6.44 18.52; H162 10.44 8.91 18.53; H163 9.37 7.67 20.33; H164 7.78 7.69 16.23; H165 6.72 6.43 18.00; H166 6.73 8.94 18.00", "the saddle": "Si11 8.61 7.70 14.84; Si12 10.97 7.68 15.21; Si23 7.79 5.76 13.77; Si24 11.43 5.84 13.79; Si27 7.80 9.62 13.74; Si28 11.43 9.53 13.79; Ge159 8.99 7.63 17.88; Si160 11.23 7.80 18.62; H161 11.93 6.56 18.21; H162 11.86 9.04 18.13; H163 11.10 7.85 20.11; H164 8.03 7.77 16.31; H165 8.35 6.25 18.03; H166 8.02 8.72 18.34", "the path's end": "Si11 8.37 7.69 14.95; Si12 10.78 7.69 15.07; Si23 7.78 5.77 13.74; Si24 11.42 5.79 13.80; Si27 7.78 9.61 13.74; Si28 11.42 9.58 13.80; Ge159 10.83 7.68 17.46; Si160 12.66 7.73 18.96; H161 13.49 6.51 18.83; H162 13.48 8.95 18.76; H163 12.04 7.76 20.30; H164 7.80 7.69 16.32; H165 9.97 6.45 17.76; H166 9.93 8.90 17.76"}, "run_times": ["relaxations with the learned potential PET-MAD and D3(BJ) (158 atoms): 81 s on 8 vCPUs (AMD EPYC).", "search for the step's paths with the learned potential PET-MAD and D3(BJ) (166 atoms): 2,804 s on 16 vCPUs (AMD EPYC).", "search for the lowest product with the learned potential PET-MAD and D3(BJ) (166 atoms): 356 s on 16 vCPUs (Intel Xeon).", "single points of a molecule or a capped cluster in HSE06-D3(BJ), ωB97M-V, r²SCAN+rVV10, in a triple-zeta basis, in PySCF, 2 runs (8 to 21 atoms): 36 to 211 s each on 8 vCPUs (AMD EPYC).", "single points of a molecule or a capped cluster in HSE06-D3(BJ), ωB97M-V, r²SCAN+rVV10, in a triple-zeta basis, in PySCF, 3 runs (29 atoms): 328 to 365 s each on 16 vCPUs (Intel Xeon)."]}